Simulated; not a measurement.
{"formula": "CsYTe3O8", "space_group": "R-3", "property": "relaxed structure and ground state", "method": {"name": "revPBE+D3", "program": "dft", "in_general": "The crystal is relaxed with density functional theory in a plane-wave PAW code, using revPBE+D3, with spin. That is revPBE, a GGA functional, with the D3(BJ) correction for dispersion forces. DFT starts from a learned potential's guess (PET-MAD or PET-OMat) where that lies near the starting structure, and from the starting structure too where the guess goes far. A few collinear magnetic orders are tried wherever a moment survives, and the relaxation keeps the starting symmetry unless such an order lowers it. All this is at 0 K, for perfectly ordered crystals, without zero-point energy, spin–orbit coupling or a Hubbard U."}, "values": {"volume_Å3_per_atom": 17.43, "density_g_per_cm3": 5.37, "formation_energy_eV_per_atom": -1.669, "band_gap_eV": 3.4, "least_direct_gap_eV": 3.44, "magnetic_order": "none"}, "structure": {"cell": {"a": 7.36, "c": 28.986}, "sites": [["Cs", "6c", 0, 0, 0.1425], ["Y", "3a", 0, 0, 0], ["Y", "3b", 0, 0, 0.5], ["Te", "18f", 0.0015, 0.5017, 0.9418], ["O", "6c", 0, 0, 0.2614], ["O", "6c", 0, 0, 0.3787], ["O", "18f", 0.0076, 0.2492, 0.9513], ["O", "18f", 0.0432, 0.5103, 0.122]], "relaxed_in": "revPBE+D3", "starting_structure": "a measured one from the Crystallography Open Database", "before_relaxation": {"space_group": "R-3", "cell": {"a": 7.377, "c": 28.933}, "sites": [["Cs", "6c", 0, 0, 0.1426], ["Y", "3a", 0, 0, 0], ["Y", "3b", 0, 0, 0.5], ["Te", "18f", 0.0017, 0.4951, 0.94], ["O", "6c", 0, 0, 0.2593], ["O", "6c", 0, 0, 0.3819], ["O", "18f", 0.0063, 0.2477, 0.9513], ["O", "18f", 0.0424, 0.5274, 0.1228]]}}, "measured": ["Measured at 298 K: a = 7.377 Å and c = 28.933 Å (Kim et al., Inorganic Chemistry, 2014; COD 4341956). The relaxed volume is 0.3% smaller. In the measured cell, the relaxed fractional coordinates put every atom within 0.14 Å of its measured place."], "notes_on_the_results": {"notes": ["Relaxed CsYTe₃O₈: space group R-3, 26 atoms in the primitive cell, 17.43 Å³ per atom, 5.37 g/cm³", "Neighbours: Cs has 13 O at 3.12 to 3.82 Å. Y1 has 6 O at 2.29 Å [YO₆ octahedron, angles 86 to 94°]. Y2 has 6 O at 2.26 Å [YO₆ octahedron]. Te has 4 O (2 at 1.87 to 1.90 and 2 at 2.15 to 2.17 Å, the nearest two 101° apart). O1 has 3 Te at 2.15 Å and 1 Cs at 3.45 Å. O2 has 3 Te at 2.17 Å. O3 has 1 Te at 1.90 Å, 1 Y at 2.29 Å and 1 Cs at 3.26 Å. O4 has 1 Te at 1.87 Å, 1 Y at 2.26 Å and 3 Cs (1 at 3.12, 1 at 3.66 and 1 at 3.82 Å).", "Formation energy: −1.669 eV per atom, from bcc Cs (space group Im-3m), hcp Y (space group P6_3/mmc), trigonal Te (space group P3_121) and O₂ molecules.", "Magnetism: no moments survive from a start with parallel spins.", "Band gap (revPBE+D3): 3.40 eV, indirect, from a point near k = (0, 0.43, 0.5) to a point near k = (0.59, −0.21, 0.52). At their nearest, the two edges' k-points lie 0.29 Å⁻¹ apart. The least direct gap is 3.44 eV, at a point near k = (0.49, −0.15, 0.23). Here k is in the reciprocal axes of the conventional cell."]}, "run_times": {"this_calculation": ["revPBE+D3 single point, 2 runs (26 atoms): 10 s (25 k-points, spin-polarised) and 10 s (81 k-points) on 4 vCPUs (AMD EPYC).", "revPBE+D3 relaxation (26 atoms, 25 k-points, 7 steps): 7 s on 16 vCPUs (AMD EPYC).", "revPBE+D3 single point with band energies, 3 runs (26 atoms, 25 k-points): from 7 s (bands at 30 k-points) to 9 s (bands at 52 k-points) on 16 vCPUs (AMD EPYC), summing to 24 s.", "s-dftd3, D3 dispersion energies at several volumes (26 atoms): 1 s on 4 vCPUs (Intel Xeon).", "Together these used 9.7 vCPU-minutes."]}}